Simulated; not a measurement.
{"formula": "Ba8RhAg2", "space_group": "C2/m", "property": "electric field gradients and quadrupole couplings", "method": {"name": "r²SCAN+rVV10", "program": "dft", "known_error": "In our tests on 74 crystals, none a known magnet or with a U, 83 quadrupole couplings lay typically 10% from the measured ones, but small ones can be far off, and in four salts with nearly degenerate d orbitals Fe's Mössbauer splittings were mostly 1.6 to 3 times too large."}, "notes": ["The gradients are for atoms at rest. Vzz is the tensor's principal value of largest size. A coupling is the size of eQVzz/h, for the isotope's tabulated quadrupole moment Q (Stone, IAEA, INDC(NDS)-0833, 2021). A site's number counts its element's sites in the structure's order.", "The gradients are those of the magnetic state, whose order, uneven filling of the orbitals or slight distortion can give a site a gradient or an asymmetry that the structure's symmetry forbids. Where it makes a site's atoms differ, the largest is given. An NQR line leaves out the hyperfine field of that order, which would split it.", "The remaining notes are on the crystal's structure and ground state.", "r²SCAN+rVV10 can give a metal moments that are too large, or that the real one lacks, and can choose the wrong order."], "caution": "Some of these results are doubtful; see the notes after them.", "values": {"sites": {"Ba1": {"Vzz_1e21_V_per_m2": -2.58, "asymmetry": 0.89, "Vzz_axis": "at 35° to its shortest bond (to Rh)", "isotope": "137Ba", "quadrupole_coupling_size_MHz": 14.7, "highest_NQR_line_MHz": 8.29}, "Ba2": {"Vzz_1e21_V_per_m2": 5.14, "asymmetry": 0.21, "Vzz_axis": "at 88° to its shortest bond (to Ag)", "isotope": "137Ba", "quadrupole_coupling_size_MHz": 29.3, "highest_NQR_line_MHz": 14.8}, "Ba3": {"Vzz_1e21_V_per_m2": -3.86, "asymmetry": 0.26, "Vzz_axis": "at 67° to its shortest bond (to Rh)", "isotope": "137Ba", "quadrupole_coupling_size_MHz": 22.0, "highest_NQR_line_MHz": 11.1}, "Rh": {"Vzz_1e21_V_per_m2": -2.52, "asymmetry": 0.46}, "Ag": {"Vzz_1e21_V_per_m2": 6.91, "asymmetry": 0.04}}}, "structure": {"cell": {"a": 15.204, "b": 8.357, "c": 8.573, "beta": 91.09}, "sites": [["Ba", "4i", 0.1953, 0, 0.8979], ["Ba", "4i", 0.2951, 0, 0.4079], ["Ba", "8j", 0.0381, 0.2469, 0.2402], ["Rh", "2a", 0, 0, 0], ["Ag", "4i", 0.0919, 0, 0.545]], "relaxed_in": "r²SCAN+rVV10", "starting_structure": "a calculated one from the Alexandria database"}, "ground_state": {"method": "r²SCAN+rVV10", "program": "dft", "energy_above_hull_meV_per_atom": 43, "magnetic_order": "ferromagnetic", "kind_of_order_is_decided_in_this_method": false}, "notes_on_the_results": {"notes": ["At Rh and Ag, a coarser mesh of k-points may change the gradient by up to a quarter, or by 0.04 × 10²¹ V/m² where it is small.", "Where the asymmetry is near 1, Vzz's sign and axis say little.", "The remaining notes are on the crystal's structure and ground state.", "The magnetic order is undecided, since no order with opposed spins was tried."]}, "run_times": {"this_property": ["r²SCAN+rVV10 single point with electric field gradients, 2 runs (11 atoms, spin-polarised): 1.7 min (180 k-points) and 3.1 min (384 k-points) on 16 vCPUs (AMD EPYC)."]}}